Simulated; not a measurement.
{"formula": "Pt12AgSn3", "space_group": "P4/mmm", "property": "relaxed structure and formation energy", "method": {"name": "r²SCAN", "program": "our DFT code", "known_error": "On alloys and other crystals with few anions or none in our tests, it missed measured formation enthalpies by 0.05 eV per atom and volumes by 1.5% on average. Its competing phases and elements may have used any of our builds. Put on one zero, their energies agreed within 0.13 meV per atom in nine of ten, but about one magnetic run in fifty ended in another state."}, "notes": ["A learned potential took the relaxation's first steps, and DFT finished it. No distortion of lower symmetry was looked for, except any that an order of spins or orbitals brings, so the crystal may be unstable against one.", "The values with spin–orbit coupling rest on a further run, with no atom moved. All the others leave it out. In our tests on six compounds, our DFT code and VASP differed by 0.01 eV per atom on average in the coupling's effect on the formation energy.", "The hull is built from a list of measured and predicted phases of these elements, in the same method. Most of those were relaxed by a learned potential and then loosely by DFT, which in a few left the potential's cell as it was.", "In our tests the cohesive energies of 22 transition metals missed by 0.4 eV per atom on average, and a compound carries its elements' errors in proportion.", "The states at the Fermi level are averaged over about 0.1 eV.", "A label such as Pt1 counts that element's sites, in the structure's order.", "The formation energy is relative to fcc Pt, fcc Ag and grey Sn.", "Our list of phases has no other structure of this formula, so none was compared.", "r²SCAN puts grey tin, the reference for Sn, about 0.1 eV per atom too far below white tin, the metal (against the real difference in Mehl et al., arXiv:2010.07168). So a metal's formation energy can be about 0.1 eV too high for each Sn atom, as our fit to measured intermetallics also finds, with a wide scatter. That changes its energy above the hull only where elemental Sn is a competing phase."], "structure": {"cell": {"a": 4.004, "c": 16.106}, "sites": [["Pt", "1a", 0, 0, 0], ["Pt", "1b", 0, 0, 0.5], ["Pt", "2g", 0, 0, 0.2513], ["Pt", "4i", 0, 0.5, 0.1239], ["Pt", "4i", 0, 0.5, 0.3746], ["Ag", "1c", 0.5, 0.5, 0], ["Sn", "1d", 0.5, 0.5, 0.5], ["Sn", "2h", 0.5, 0.5, 0.2439]], "relaxed_in": "r²SCAN", "before_relaxation": {"source": "a calculated one from the Alexandria database", "space_group": "P4/mmm", "cell": {"a": 4.043, "c": 16.195}, "sites": [["Pt", "1a", 0, 0, 0], ["Pt", "1b", 0, 0, 0.5], ["Pt", "2g", 0, 0, 0.2512], ["Pt", "4i", 0, 0.5, 0.1239], ["Pt", "4i", 0, 0.5, 0.3745], ["Ag", "1c", 0.5, 0.5, 0], ["Sn", "1d", 0.5, 0.5, 0.5], ["Sn", "2h", 0.5, 0.5, 0.2441]]}}, "values": {"formation_energy_eV_per_atom": -0.283, "energy_above_hull_meV_per_atom": 21, "cohesive_energy_eV_per_atom": 5.33, "band_gap_eV": 0.0, "states_at_fermi_level_per_eV_per_atom": 0.66, "unenhanced_sommerfeld_coefficient_mJ_per_K2_per_mol_of_atoms": 1.56, "density_g_per_cm3": 18.04, "volume_Å3_per_atom": 16.14, "magnetic_order": "none", "formation_energy_with_spin_orbit_eV_per_atom": -0.252, "band_gap_with_spin_orbit_eV": 0.0, "states_at_fermi_level_with_spin_orbit_per_eV_per_atom": 0.58, "dimensions_of_bonding": 3, "is_polar": false, "nearest_neighbours_Å": {"Pt–Sn": 2.78, "Pt–Pt": 2.82, "Pt–Ag": 2.83}, "neighbours": {"Pt1": "8 Pt at 2.83 Å and 4 Ag at 2.83 Å [cuboctahedron]", "Pt2 and Pt3": "4 Sn at 2.83 Å and 8 Pt at 2.82 to 2.87 Å [cuboctahedron]", "Pt4": "2 Sn at 2.78 Å, 8 Pt (6 at 2.83 and 2 at 2.87 Å) and 2 Ag at 2.83 Å [cuboctahedron]", "Pt5": "8 Pt (2 at 2.82, 4 at 2.83 and 2 at 2.84 Å) and 4 Sn (2 at 2.84 and 2 at 2.90 Å) [cuboctahedron]", "Ag": "12 Pt at 2.83 Å [cuboctahedron]", "Sn1 and Sn2": "12 Pt at 2.78 to 2.90 Å [cuboctahedron]"}, "shortest_distances_of_other_pairs_Å": {"Ag–Sn": 3.93}, "lowest_mixture_of_other_formulas": [{"formula": "Pt3Sn", "space_group": "Pm-3m", "share_of_atoms": 0.75, "formation_energy_eV_per_atom": -0.393, "structure_is_from": "the Materials Project"}, {"formula": "PtAg", "space_group": "R-3m", "share_of_atoms": 0.125, "formation_energy_eV_per_atom": -0.082, "structure_is_from": "the Materials Project"}, {"formula": "Pt", "share_of_atoms": 0.125}], "energy_above_that_mixture_meV_per_atom": 21}, "notes_on_the_results": {"notes": ["No lower state came from starting with parallel or opposed spins."]}, "run_times": {"relaxation_and_ground_state": ["The learned potential PET-MAD, first guess at the structure, which DFT may not use (16 atoms): 13 s on 4 vCPUs (Intel Xeon).", "Our DFT code, r²SCAN single point, 3 runs (16 atoms): from 11 s (243 k-points, light settings) to 15 s (32 k-points, spin-polarised) on 4 vCPUs, summing to 37 s.", "Our DFT code, r²SCAN single point, 9 runs: from 10 s to 38 s (both of those: 16 atoms, 243 k-points, spin-polarised, light settings) on 16 vCPUs, summing to 3.3 min.", "Our DFT code, r²SCAN relaxation (16 atoms, 243 k-points, 5 steps): 21 s on 16 vCPUs (Intel Xeon).", "Our DFT code, r²SCAN single point with band energies (16 atoms, 196 k-points, bands at 103 k-points): 22 s on 16 vCPUs (Intel Xeon).", "Our DFT code, r²SCAN single point with density of states (16 atoms, 98 k-points, 784-point k-mesh for the density of states): 22 s on 16 vCPUs (Intel Xeon).", "Our DFT code, r²SCAN+SOC single point with density of states (16 atoms, 98 k-points, 784-point k-mesh for the density of states): 81 s on 16 vCPUs (Intel Xeon).", "Together these used 95 vCPU-minutes."]}}